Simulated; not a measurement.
{"formula": "TiAl3", "space_group": "Pm-3m", "property": "dilute substitutional solute", "of": {"solute": "Co"}, "method": {"name": "r²SCAN supercell, relaxed in a fixed cell and corrected for its strain", "program": "dft", "known_error": "In pure non-magnetic metals, plain r²SCAN missed 22 measured heats of solution by 0.13 eV on average and up to 0.5, 32 changes of volume by 0.6 Å³ and up to 3.8, with transition metals' the worst, and 18 bindings with a vacancy by 0.07 eV and up to 0.2, and all three heats at saturation were 0.3 to 0.7 eV too high; no compound was checked."}, "notes": ["One atom of Co took the place of one of Al or Ti in a supercell of 48 atoms that repeats every 9.7 Å, and the atoms were relaxed in the fixed cell. Each of two unlike sites was calculated."], "caution": "Some of these results are doubtful; see the notes after them.", "values": {"replaces": "Al", "heat_of_solution_from_its_element_eV": -0.93, "chemical_potential_of_the_replaced_atom_for_that_heat_from_its_element_eV": -0.22, "heat_of_solution_at_saturation_eV": -0.02, "change_of_volume_Å3_per_solute_atom": -7.9}, "structure": {"cell": {"a": 3.956}, "sites": [["Ti", "1a", 0, 0, 0], ["Al", "3c", 0, 0.5, 0.5]], "relaxed_in": "r²SCAN", "starting_structure": "a calculated one from the Materials Cloud three-dimensional crystals database, as copied in the data set Massive Atomic Diversity"}, "ground_state": {"method": "r²SCAN", "program": "dft", "energy_above_hull_meV_per_atom": 33, "magnetic_order": "none"}, "notes_on_the_results": {"notes": ["Its heat of solution on Al is −0.93 eV, counted from ferromagnetic fcc Co (space group Fm-3m, lower in r²SCAN than its usual form), so dissolving it gives off heat. That is for the growth of the host that favours the solute most, with a chemical potential, counted from the element at 0 K, of −0.22 eV for Al, in equilibrium with solid Ti₃Al₇ from Alexandria. The heat would be −0.22 eV on Ti, in the growth that favours each. So those differences needn't be site preferences. The Co prefers the site of Al to that of Ti by 1.37 eV where the host is grown poorest in Al, and the site of Al to that of Ti by 0.49 eV where it is poorest in Ti. At saturation the heat on Al is −0.02 eV, with chemical potentials, counted from the elements at 0 K, of −0.91 eV for Co and −0.22 eV for Al, in equilibrium with solid TiCoAl₅ (structure by analogy) and solid TiAl₂ from the Materials Project. That heat depends on how stable solid TiCoAl₅ really is, for which only a predicted structure was used. With little or no cost even then, it may dissolve far beyond the dilute limit, or form a compound that isn't listed. r²SCAN puts the magnetic metal Co too low in energy beside many of its compounds, so a heat that is counted from it may be some tenths of an eV too high, above all where the solute loses its moment.", "With the Co on Al, relaxing moves the nearest atoms: 4 Ti by 0.09 Å outwards; 8 Al by 0.15 Å inwards. The Co stays on the site, and as nearest neighbours has 8 Al at 2.65 Å and 4 Ti at 2.89 Å. By the cell's stress and the host's bulk modulus, each atom of Co would shrink the crystal by 7.9 Å³, or 51% of a mean atom's volume. For the fixed cell's strain, 0.02 eV has been taken off its energy there. The Co has next to no moment.", "On Ti the Co would change the volume by −4.5 Å³, ends 0.60 Å off the site, and has 8 Al at 2.40 to 2.76 Å.", "No site between the atoms was calculated. Each cell was relaxed again after the Co had been pushed 0.3 Å off its place, so that no symmetry could hold it. That lowered the cell's energy by 0.06 eV for the lone Co on Ti, and the results above are for that form. A lower form may still have been missed. Zero-point motion and the entropy of vibrations are left out.", "The remaining notes are on the crystal's structure and ground state.", "The crystal lies 33 meV per atom above another structure of this formula, in space group I4/mmm."]}, "run_times": {"this_property": ["Choice of a supercell: 3 s on 16 vCPUs (Intel Xeon).", "r²SCAN single point, 3 runs (4 atoms, 2,592 k-points): 10 to 18 s each on 4 vCPUs, summing to 45 s.", "r²SCAN single point, 6 runs (48 atoms): from 25 s (3×3×3 k-mesh, spin-polarised) to 2.7 min (6×6×6 k-mesh, spin-polarised) on 16 vCPUs (AMD EPYC), summing to 9.5 min.", "r²SCAN relaxation in a fixed cell, 13 runs (48 atoms, 3×3×3 k-mesh): from 17 s (4 steps) to 3.1 min (spin-polarised, 7 steps) on 16 vCPUs (AMD EPYC), summing to 17 min.", "Together these used 7.2 vCPU-hours.", "Its runs, timed or not, include those on the perfect crystal, but not any shared ones behind its elements' energies and its competing phases."]}}